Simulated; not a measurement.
{"material": "amorphous Al₀.₉Si₀.₁O₁.₅₅ on 4H-SiC", "family": "amorphous insulators on GaN and silicon carbide", "design": {"channel": "4H-SiC", "host": "Al", "guest": "Si", "share": 0.1, "nitrogen": 0}, "what": "one cell of amorphous Al₀.₉Si₀.₁O₁.₅₅", "formula": "Al44O76Si5", "method": "Quenched from the melt with the learned potential PET-MAD, which also gave the vibrations, and relaxed with its cell in r²SCAN (our DFT code). The gap with vibrations is from one snapshot, so its difference from the gap at rest is noisy. A gap is at Γ. It passes over one filled level for every 20 anions, and up to as many empty ones that are spread over fewer than ten atoms. Our DFT code is version 0.2.0, and VASP is version 6.6.1, in our patched build r10. PET-MAD gives forces in two ways, as the gradient of its energy and by a quicker direct prediction, which needn't agree with it. This cell was quenched with the gradient, and the glasses in the method's own check against measurements with the direct forces. The optical permittivity is from r²SCAN in VASP.", "check_against_measurements": {"summary": "Barriers for holes were compared with 18 photoemission values from three groups, mostly of simple oxides on GaN. A change of insulator within one group's values was 0.63 eV off, against 1.03 eV for predicting no change, but among the metal oxides alone it was hardly better than predicting no change. Barriers for electrons failed the same check (1.6 eV off, no better than no change), and oxynitrides, the interface's own dipole and the other properties are unchecked.", "properties": {"barrier for holes": {"bar": "missed, with an error in a change of 0.63 eV, where 0.5 was allowed and predicting no change gives 1.03", "least_change_taken_as_resolved": "0.65 eV"}}, "failed": {"barrier for electrons": "an error in a change of 1.63 eV, against a bar of 0.50 and 1.60 for predicting no change"}}, "known_limit": "Against 12 measured cases on GaN and SiC, ten of this method's conduction edges were within about 0.8 eV, as often high as low. MgO's was about 3 eV too low, and that of an oxide of Al and Ti 1.5 eV too high. So a change in the barrier for electrons between insulators was no better than predicting none.", "caveats": ["By our own rule, a cell is partly crystallised if its cations' strongest Bragg peak is over half a perfect crystal's. Glassy ones have 0.15 to 0.4 of it, and some lie between.", "The hybrid's gaps of these glasses can miss those of real films by about 2 eV either way. Silica's is 9.9 eV against a measured 8.9 (Afanas'ev and Stesmans, 2000), and MgO's barriers on GaN are 2.3 eV for holes and 0.1 for electrons, against a measured 1.2 and 2.8 (Supardan and colleagues, 2019)."], "quench_ps": 13.8, "partly_crystallised": false, "density_g_cm3": 2.76, "optical_permittivity_zz": 2.531, "gap_ev": {"r2scan": 4.578, "hse06": 5.687, "dielectric_dependent_pbe0": 7.901, "dielectric_dependent_pbe0_with_vibrations": 7.637}, "cations": {"Al": {"anions_around": 4.432, "median_bond_angstrom": 1.8}, "Si": {"anions_around": 4.2, "median_bond_angstrom": 1.623}}, "largest_force_left_ev_angstrom": 0.033, "structure_from_learned_potential": {"lattice_angstrom": [[11.599, 0.0, 0.0], [0.0, 11.599, 0.0], [0.0, 0.0, 11.599]], "sites_fractional": [["O", 0.9341, 0.4624, 0.0461], ["O", 0.9533, 0.0494, 0.387], ["O", 0.2159, 0.9049, 0.046], ["O", 0.5009, 0.3316, 0.7473], ["Al", 0.1452, 0.6783, 0.357], ["O", 0.2225, 0.355, 0.0737], ["Al", 0.3344, 0.6309, 0.8048], ["O", 0.789, 0.6479, 0.0374], ["Al", 0.153, 0.0148, 0.9164], ["O", 0.0037, 0.6601, 0.4159], ["O", 0.6487, 0.8113, 0.1122], ["O", 0.5536, 0.1492, 0.6049], ["Al", 0.4045, 0.4372, 0.8117], ["O", 0.4844, 0.5733, 0.7766], ["Al", 0.202, 0.2672, 0.9406], ["O", 0.1161, 0.1293, 0.5486], ["Al", 0.0543, 0.2461, 0.765], ["Al", 0.1866, 0.7681, 0.102], ["Al", 0.4532, 0.9567, 0.8625], ["Al", 0.6835, 0.1697, 0.3809], ["Al", 0.5421, 0.7062, 0.7888], ["Si", 0.9958, 0.1218, 0.1135], ["Al", 0.8119, 0.3351, 0.5064], ["Al", 0.2602, 0.8687, 0.7546], ["O", 0.111, 0.9091, 0.8009], ["Al", 0.0496, 0.0168, 0.4917], ["Al", 0.6501, 0.1138, 0.9207], ["O", 0.1462, 0.3114, 0.6685], ["Al", 0.0311, 0.5089, 0.4437], ["O", 0.9018, 0.2219, 0.0747], ["O", 0.5138, 0.9508, 0.2523], ["Al", 0.2294, 0.2052, 0.5898], ["O", 0.8681, 0.8062, 0.78], ["O", 0.0307, 0.0391, 0.01], ["O", 0.7251, 0.3479, 0.6379], ["O", 0.0748, 0.3478, 0.8825], ["Al", 0.9919, 0.8741, 0.7171], ["Al", 0.6809, 0.3696, 0.2569], ["O", 0.8405, 0.5971, 0.273], ["O", 0.7631, 0.7652, 0.4675], ["O", 0.5536, 0.8881, 0.4732], ["O", 0.6592, 0.9629, 0.8406], ["Al", 0.5743, 0.9369, 0.1145], ["Al", 0.7223, 0.8312, 0.801], ["O", 0.2306, 0.723, 0.4866], ["O", 0.356, 0.1106, 0.4669], ["O", 0.292, 0.3255, 0.5173], ["O", 0.3142, 0.3054, 0.294], ["O", 0.491, 0.969, 0.7071], ["O", 0.4522, 0.9497, 0.0225], ["O", 0.3398, 0.5303, 0.9236], ["Al", 0.242, 0.2206, 0.1731], ["Al", 0.4212, 0.0493, 0.331], ["O", 0.7072, 0.1604, 0.7787], ["O", 0.5985, 0.5735, 0.505], ["O", 0.8883, 0.8477, 0.2908], ["O", 0.5628, 0.4694, 0.2912], ["O", 0.6422, 0.7575, 0.6851], ["O", 0.302, 0.979, 0.8511], ["Si", 0.256, 0.8657, 0.4781], ["O", 0.3302, 0.3096, 0.8683], ["Al", 0.2625, 0.5082, 0.0525], ["Al", 0.9144, 0.6593, 0.7225], ["Si", 0.8684, 0.9817, 0.3055], ["O", 0.844, 0.3756, 0.868], ["Al", 0.4026, 0.2595, 0.4232], ["O", 0.936, 0.4034, 0.4715], ["O", 0.2984, 0.9152, 0.6053], ["Al", 0.2917, 0.4586, 0.3084], ["O", 0.1386, 0.1506, 0.8424], ["O", 0.384, 0.5166, 0.413], ["O", 0.5104, 0.36, 0.4951], ["O", 0.3516, 0.8982, 0.3825], ["O", 0.1234, 0.5307, 0.5672], ["O", 0.7073, 0.3378, 0.4002], ["O", 0.3497, 0.5233, 0.1801], ["Si", 0.6611, 0.6971, 0.0376], ["O", 0.1299, 0.9042, 0.4459], ["Al", 0.5782, 0.301, 0.6207], ["Al", 0.9759, 0.4615, 0.9008], ["Al", 0.4138, 0.0455, 0.5995], ["Al", 0.4155, 0.2096, 0.7972], ["O", 0.9912, 0.5773, 0.8149], ["O", 0.7478, 0.4223, 0.1354], ["O", 0.154, 0.5204, 0.341], ["Al", 0.8688, 0.7153, 0.358], ["Al", 0.6241, 0.0472, 0.7031], ["O", 0.3365, 0.1495, 0.6836], ["Al", 0.699, 0.9071, 0.4822], ["O", 0.8797, 0.0509, 0.1807], ["O", 0.5019, 0.1147, 0.8758], ["Al", 0.8221, 0.3451, 0.0204], ["O", 0.7367, 0.0076, 0.3635], ["O", 0.0962, 0.1739, 0.1916], ["O", 0.1807, 0.6355, 0.0406], ["Al", 0.7918, 0.2855, 0.7613], ["Al", 0.841, 0.5482, 0.1336], ["O", 0.5624, 0.6049, 0.0719], ["Al", 0.7631, 0.1473, 0.1148], ["O", 0.7346, 0.9861, 0.613], ["O", 0.3019, 0.5003, 0.7122], ["Al", 0.4889, 0.8321, 0.3493], ["O", 0.4143, 0.7853, 0.8234], ["O", 0.9152, 0.2068, 0.7075], ["Si", 0.5186, 0.49, 0.4314], ["O", 0.3308, 0.0881, 0.2141], ["Al", 0.4908, 0.5844, 0.2012], ["O", 0.1776, 0.7642, 0.2464], ["O", 0.5253, 0.169, 0.3617], ["O", 0.8131, 0.5983, 0.6363], ["Al", 0.2233, 0.4261, 0.6125], ["O", 0.6448, 0.7359, 0.8981], ["O", 0.9583, 0.9816, 0.6159], ["Al", 0.3216, 0.0118, 0.0798], ["Al", 0.1498, 0.6723, 0.6127], ["O", 0.4899, 0.6998, 0.2921], ["O", 0.7066, 0.2155, 0.2344], ["O", 0.7095, 0.2367, 0.994], ["Al", 0.8532, 0.0922, 0.6126], ["O", 0.2563, 0.1405, 0.0242], ["O", 0.6681, 0.042, 0.0597], ["O", 0.2332, 0.7175, 0.7304], ["O", 0.7956, 0.1793, 0.5028], ["O", 0.0217, 0.7434, 0.6439], ["Al", 0.6992, 0.6645, 0.5705]]}, "structure_after_r2scan": {"lattice_angstrom": [[11.922, -0.108, -0.146], [-0.108, 11.089, -0.388], [-0.146, -0.388, 11.594]], "sites_fractional": [["O", 0.9497, 0.4784, 0.0469], ["O", 0.9252, 0.0459, 0.4229], ["O", 0.202, 0.8957, 0.0373], ["O", 0.4926, 0.3082, 0.7509], ["Al", 0.1335, 0.693, 0.3638], ["O", 0.218, 0.3485, 0.064], ["Al", 0.3502, 0.6263, 0.8127], ["O", 0.8013, 0.6825, 0.0602], ["Al", 0.1091, 0.0184, 0.943], ["O", 0.9972, 0.6455, 0.408], ["O", 0.6512, 0.832, 0.1293], ["O", 0.5704, 0.1371, 0.595], ["Al", 0.4005, 0.4173, 0.813], ["O", 0.4899, 0.5493, 0.7775], ["Al", 0.1913, 0.259, 0.9267], ["O", 0.1615, 0.0868, 0.4748], ["Al", 0.0476, 0.2375, 0.7485], ["Al", 0.1796, 0.758, 0.0964], ["Al", 0.4593, 0.9355, 0.8516], ["Al", 0.6667, 0.2434, 0.385], ["Al", 0.5607, 0.6823, 0.7965], ["Si", 0.9823, 0.1267, 0.1362], ["Al", 0.8064, 0.3947, 0.5304], ["Al", 0.2254, 0.8712, 0.78], ["O", 0.0884, 0.9014, 0.8286], ["Al", 0.0517, 0.9945, 0.4849], ["Al", 0.6473, 0.1148, 0.9275], ["O", 0.1492, 0.2627, 0.6487], ["Al", 0.0426, 0.4958, 0.441], ["O", 0.9041, 0.2384, 0.1041], ["O", 0.49, 0.9624, 0.262], ["Al", 0.2535, 0.1741, 0.5556], ["O", 0.8691, 0.8012, 0.7617], ["O", 0.9944, 0.0293, 0.0301], ["O", 0.7223, 0.367, 0.6593], ["O", 0.0893, 0.3604, 0.8578], ["Al", 0.9919, 0.8775, 0.7121], ["Al", 0.7211, 0.439, 0.2603], ["O", 0.8194, 0.5781, 0.2773], ["O", 0.7606, 0.7645, 0.4685], ["O", 0.5513, 0.9132, 0.4799], ["O", 0.682, 0.9678, 0.843], ["Al", 0.5595, 0.9467, 0.1265], ["Al", 0.7356, 0.8257, 0.8135], ["O", 0.2276, 0.7047, 0.5027], ["O", 0.3852, 0.1287, 0.4414], ["O", 0.2974, 0.3233, 0.5243], ["O", 0.298, 0.3036, 0.2878], ["O", 0.5061, 0.958, 0.7008], ["O", 0.4528, 0.9333, 0.0181], ["O", 0.3543, 0.5219, 0.9302], ["Al", 0.2315, 0.2172, 0.164], ["Al", 0.4289, 0.1028, 0.2945], ["O", 0.6939, 0.174, 0.7835], ["O", 0.5821, 0.5971, 0.5096], ["O", 0.8962, 0.8394, 0.2971], ["O", 0.5806, 0.4966, 0.2825], ["O", 0.6574, 0.7404, 0.698], ["O", 0.3132, 0.9724, 0.8606], ["Si", 0.2336, 0.8554, 0.5076], ["O", 0.3193, 0.2807, 0.8547], ["Al", 0.2673, 0.5021, 0.0474], ["Al", 0.9156, 0.6498, 0.7018], ["Si", 0.8544, 0.9758, 0.3123], ["O", 0.8644, 0.3631, 0.8731], ["Al", 0.4034, 0.2984, 0.4208], ["O", 0.9348, 0.4002, 0.465], ["O", 0.2139, 0.9043, 0.637], ["Al", 0.2946, 0.4637, 0.3016], ["O", 0.0969, 0.1395, 0.8462], ["O", 0.4135, 0.468, 0.3977], ["O", 0.5331, 0.3551, 0.5097], ["O", 0.3507, 0.9, 0.4594], ["O", 0.1198, 0.5111, 0.5781], ["O", 0.6997, 0.4168, 0.4181], ["O", 0.3526, 0.5262, 0.177], ["Si", 0.6698, 0.7113, 0.0519], ["O", 0.1147, 0.8598, 0.4326], ["Al", 0.5856, 0.2931, 0.6375], ["Al", 0.9881, 0.4662, 0.9007], ["Al", 0.4531, 0.0284, 0.5627], ["Al", 0.4107, 0.1768, 0.7866], ["O", 0.9721, 0.5729, 0.8062], ["O", 0.7537, 0.4411, 0.1123], ["O", 0.1624, 0.5214, 0.3473], ["Al", 0.8659, 0.7068, 0.3662], ["Al", 0.6395, 0.0417, 0.6996], ["O", 0.3506, 0.1134, 0.6548], ["Al", 0.6948, 0.9115, 0.4735], ["O", 0.871, 0.0624, 0.2045], ["O", 0.5017, 0.1035, 0.8818], ["Al", 0.8358, 0.3462, 0.0205], ["O", 0.7265, 0.9865, 0.3503], ["O", 0.0944, 0.1698, 0.2043], ["O", 0.1752, 0.6194, 0.0245], ["Al", 0.7953, 0.2827, 0.7599], ["Al", 0.8513, 0.5628, 0.1256], ["O", 0.5732, 0.6148, 0.0797], ["Al", 0.756, 0.168, 0.1353], ["O", 0.7497, 0.9958, 0.5994], ["O", 0.2966, 0.4879, 0.7219], ["Al", 0.4634, 0.8522, 0.3649], ["O", 0.4418, 0.7683, 0.8289], ["O", 0.9094, 0.2149, 0.6818], ["Si", 0.553, 0.4798, 0.4269], ["O", 0.3391, 0.0993, 0.1726], ["Al", 0.4923, 0.5949, 0.2013], ["O", 0.1755, 0.7488, 0.2394], ["O", 0.5268, 0.2237, 0.3252], ["O", 0.8186, 0.5753, 0.6004], ["Al", 0.2141, 0.4019, 0.6238], ["O", 0.6612, 0.7316, 0.9087], ["O", 0.9769, 0.992, 0.6172], ["Al", 0.3184, 0.0032, 0.0357], ["Al", 0.1585, 0.6589, 0.6312], ["O", 0.4665, 0.7158, 0.2951], ["O", 0.7304, 0.2697, 0.2533], ["O", 0.727, 0.233, 0.9988], ["Al", 0.8581, 0.1049, 0.5621], ["O", 0.2185, 0.1251, 0.011], ["O", 0.6456, 0.0652, 0.0836], ["O", 0.2357, 0.7108, 0.7588], ["O", 0.7728, 0.2178, 0.4914], ["O", 0.029, 0.7337, 0.6433], ["Al", 0.7015, 0.6642, 0.5683]]}, "run_times": ["r²SCAN and HSE06 on the channel's crystal in our DFT code (8 atoms): 8 s on 16 vCPUs (Intel Xeon).", "melt and quench of the insulator on the channel with PET-MAD, 10 runs (292 atoms): 737 to 6,252 s each on 16 vCPUs (AMD EPYC, Intel Xeon).", "r²SCAN relaxation of the stack in our DFT code, 10 runs (388 atoms): 120 to 407 s each on 16 vCPUs (AMD EPYC, Intel Xeon).", "melt, quench and vibrations of the glass with PET-MAD, on its energy's gradient, 6 runs (125 atoms): 4,463 to 4,611 s each on 4 vCPUs (AMD EPYC).", "r²SCAN relaxation of the glass in our DFT code, 6 runs (125 atoms): 143 to 1,448 s each on 16 vCPUs (AMD EPYC, Intel Xeon).", "levels of the glass in our DFT code, once with HSE06 and twice with dielectric-dependent PBE0, 6 runs (125 atoms): 157 to 767 s each on 16 vCPUs (AMD EPYC, Intel Xeon)."]}